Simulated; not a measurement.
{"formula": "NiPdTe2", "space_group": "P-1", "property": "electric field gradients and quadrupole couplings", "method": {"name": "r²SCAN", "program": "our DFT code", "known_error": "In our tests on 74 crystals, 83 quadrupole couplings of various elements lay typically 10% from the measured ones, and within 25% four times in five, though small ones can be far off."}, "notes": ["The gradients are for atoms at rest. Vzz is the tensor's principal value of largest size. A coupling is the size of eQVzz/h, for the isotope's tabulated quadrupole moment Q (Stone, IAEA, INDC(NDS)-0833, 2021). A site's number counts its element's sites in the structure's order.", "Spin–orbit coupling is left out, which can move the gradients at and beside Te. In our tests it moved some heavy elements' by next to nothing, and Bi's in Bi₂Se₃ by over half.", "The gradient at Ni is less sure than the known error says. In our repeats of gradients over 0.3 × 10²¹ V/m² that passed our other checks, our DFT code's and VASP's sizes differed by over a quarter at 17 of 48 sites of Ni and 12 of 44 of Ir, against 4% of all others."], "caution": "Some of these results are doubtful; see the notes after them.", "structure": {"cell": {"a": 4.145, "b": 6.368, "c": 6.88, "alpha": 87.07, "beta": 93.07, "gamma": 78.75}, "sites": [["Ni", "2i", 0.193, 0.5878, 0.9367], ["Pd", "1a", 0, 0, 0], ["Pd", "1h", 0.5, 0.5, 0.5], ["Te", "2i", 0.0502, 0.3057, 0.7104], ["Te", "2i", 0.3986, 0.2301, 0.2013]], "relaxed_in": "r²SCAN", "starting_structure": "a calculated one from the Alexandria database"}, "values": {"sites": {"Ni": {"Vzz_1e21_V_per_m2": -4.34, "asymmetry": 0.56, "Vzz_axis": "along its bonds to Ni and Te", "isotope": "61Ni", "quadrupole_coupling_size_MHz": 17.0, "highest_NQR_line_MHz": 8.93}, "Pd1": {"Vzz_1e21_V_per_m2": -4.4, "asymmetry": 0.17, "isotope": "105Pd", "quadrupole_coupling_size_MHz": 70.2, "highest_NQR_line_MHz": 20.9}, "Pd2": {"Vzz_1e21_V_per_m2": -4.49, "asymmetry": 0.23, "isotope": "105Pd", "quadrupole_coupling_size_MHz": 71.7, "highest_NQR_line_MHz": 21.3}, "Te1": {"Vzz_1e21_V_per_m2": -17.6, "asymmetry": 0.78}, "Te2": {"Vzz_1e21_V_per_m2": -31.0, "asymmetry": 0.76}}}, "ground_state": {"method": "r²SCAN", "program": "our DFT code", "energy_above_hull_meV_per_atom": 105, "magnetic_order": "none"}, "notes_on_the_results": {"notes": ["By Löwdin's projections, Ni's d orbitals hold 8.93 electrons, and dxy + dx²−y² − (dxz + dyz)/2 − dz² is 0.00, with z along the axis of Vzz. These counts move charge from anions to cations, so they compare only between sites with like neighbours, and to about 0.03 electron. A positive imbalance makes Vzz more positive, but uneven p orbitals, which aren't counted, often outweigh it.", "The gradient at Pd1 and Pd2 is what is left of large parts that cancel. In our repeats of gradients over 0.3 × 10²¹ V/m² that passed our other checks, our DFT code's and VASP's sizes differed by over a quarter at 3 of 36 sites of Pd and 12 of 55 of Pt.", "At Pd1, Pd2, Te1 and Te2, a coarser mesh of k-points may change the gradient by up to a quarter, or by 0.04 × 10²¹ V/m² where it is small."]}, "run_times": {"this_property": ["Our DFT code, r²SCAN single point with electric field gradients, 2 runs (8 atoms): 57 s (2,400 k-points) and 60 s (1,050 k-points) on 16 vCPUs.", "Our DFT code, r²SCAN single point (8 atoms, 546 k-points): 35 s on 16 vCPUs (Intel Xeon).", "Together these used 41 vCPU-minutes."]}}